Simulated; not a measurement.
{"formula": "CsPuH2Br8", "space_group": "P-1", "property": "magnetic ground state among collinear orders", "method": {"name": "r²SCAN+rVV10", "program": "dft", "known_error": "On compounds of Ce, Yb and the actinides in our tests, it told rightly whether a magnet has a net moment or is an antiferromagnet in 29 of 41, and gave moments to 30 of 43 that have no magnetic order."}, "notes": ["The moments are spins alone, and a site's is that within a sphere whose radius is about 0.4 of its atom's shortest bond.", "A label such as Br1 counts that element's sites, in the structure's order.", "The values with spin–orbit coupling rest on a further run, with no atom moved and the spins started along c. All the others leave it out. A small change in an actinide's spin doesn't show that the coupling matters little.", "A partly filled 5f shell has several states in r²SCAN, and a calculation can end in one that is up to 0.1 eV per atom above the lowest, with another gap and another ranking of the magnetic orders.", "The moments on plutonium are the spins alone, without the orbital moment, which opposes the spin and is usually as large or larger. The real moments on plutonium, and their order, may be quite different, or they may vanish.", "r²SCAN puts the filled 5f levels of plutonium too high and the empty ones too low, so the real gap may be much wider than r²SCAN's, as it was by 1.5 to 2 eV in our tests of three dioxides."], "caution": "Some of these results are doubtful; see the notes after them.", "values": {"magnetic_order": "antiferromagnetic", "kind_of_order_is_decided_in_this_method": true, "net_moment_μB_per_formula_unit": 0.0, "site_moments_μB": {"Pu": [3.48, -3.48], "Br1": [0.07, -0.07], "Br2": [0.1, -0.1], "Br3": [0.09, -0.09]}, "with_spin_orbit": {"sizes_of_spin_moments_μB": {"Pu": 3.24}}, "without_it_on_the_same_k_points": {"sizes_of_spin_moments_μB": {"Pu": 3.48}}, "list_of_orders": [{"order": "the ground state's order (spins opposed in all of the Pu–Pu pairs at 6.68 Å, all at 6.79 Å and none at 8.55 Å)", "energy_meV_per_magnetic_atom": -2.6}, {"order": "spins opposed in all of the Pu–Pu pairs at 6.68 Å, all at 6.79 Å and all at 8.55 Å", "energy_meV_per_magnetic_atom": -2.4}, {"order": "spins opposed in all of the Pu–Pu pairs at 6.68 Å, none at 6.79 Å and none at 8.55 Å", "energy_meV_per_magnetic_atom": -2.2}, {"order": "spins opposed in all of the Pu–Pu pairs at 6.68 Å, none at 6.79 Å and all at 8.55 Å", "energy_meV_per_magnetic_atom": -2.0}, {"order": "parallel spins", "energy_meV_per_magnetic_atom": 0}]}, "structure": {"cell": {"a": 6.786, "b": 6.678, "c": 9.397, "alpha": 91.41, "beta": 61.28, "gamma": 81.5}, "sites": [["Cs", "1a", 0, 0, 0], ["Pu", "1b", 0, 0, 0.5], ["H", "2i", 0.4518, 0.3914, 0.7232], ["Br", "2i", 0.3219, 0.7774, 0.5508], ["Br", "2i", 0.0032, 0.3211, 0.672], ["Br", "2i", 0.324, 0.1113, 0.2252], ["Br", "2i", 0.3229, 0.4517, 0.897]], "relaxed_in": "r²SCAN+rVV10", "starting_structure": "a calculated one from the Alexandria database"}, "ground_state": {"method": "r²SCAN+rVV10", "program": "dft", "energy_above_hull_meV_per_atom": 42}, "notes_on_the_results": {"notes": ["By their coarse meshes of k-points, the list's energies can be several meV off.", "The crystal's relaxation moved far from the starting structure.", "The crystal's strongest bonds, judged by their lengths, formed layers before its relaxation, and now form a three-dimensional network.", "Spins are opposed in all of the Pu–Pu pairs at 6.68 Å and in all at 6.79 Å. The spins form alternating (111) layers, 4.9 Å apart. With its spins parallel, the net moment is 3.00 μB per formula unit, which counts the spin outside the spheres too.", "This is the lowest state found from 12 collinear starts. The list's distances and energies, per Pu, are from rougher runs with fewer k-points, on the structure relaxed from parallel spins. With the full k-points, and relaxed only where that promised a gain, this state lies 2.5 meV per Pu below parallel spins. Relaxing this order promised next to no gain, so its structure is the one to which the parallel start relaxed. The list leaves out further states, from −1.6 up."]}}